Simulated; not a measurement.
{"property": "capture of carriers at a defect's level", "host": "wurtzite AlN", "formula": "AlN", "space_group": "P6_3mc", "defect": "Zn on a site of Al next to an interstitial H", "symbol": "Zn_Al–H_i", "level": "(+1/0)", "series": ["Capture at the levels of Zn_Al–H_i in wurtzite AlN", "Capture at the (+1/0) level of Zn_Al in wurtzite AlN, alone and with a neighbouring defect", "Capture at the (+1/0) level of H_i in wurtzite AlN, alone and with a neighbouring defect"], "method": "Every value is calculated by DFT, and not measured, in our plane-wave PAW DFT code. Each is under its method's name: the screened hybrid HSE06; DD-r²SCAN, which is r²SCAN with a share of 1/ε∞ = 0.236 of unscreened exact exchange; the middle-range hybrid HISS; or plain r²SCAN, whose gap is too narrow. The cell has 160 sites, on r²SCAN's lattice, with one mean-value k-point and smooth cutoffs centred on 480 eV (HSE06 and HISS) and 510 eV (DD-r²SCAN and r²SCAN). Each charge's start came from a search of many sites, shapes and spins in r²SCAN and HSE06, on an earlier build. HSE06 relaxed those starts. To find two states that a downhill path joins, one charge's structure is then given the other charge and relaxed. Each method relaxed both states at those spins, and followed each along the line through the minima, with closed shells kept unpolarised. Lower electronic states were searched for at both minima's structures, and not at the other points. The points take a looser SCF tolerance than the default, which moved a test's energy by under 0.2 meV. Where the carrier leaves its orbital on the defect, the difference of the two curves is extended as a straight line. Levels have Kumagai and Oba's correction (Phys. Rev. B 89, 195205), and count from that method's own band edges. The ions beyond the cell are added, as a second vibration that a point charge displaces, to the relaxation energies, Huang–Rhys factors, light, barriers and cross-sections. Cross-sections follow Alkauskas, Yan and Van de Walle (Phys. Rev. B 90, 075202), on each method's anharmonic curves. All take HSE06's electron–phonon coupling with the bands within 26 meV of the edge, uncorrected for the cell's charge, and a point charge's Sommerfeld factor at HSE06's harmonic mean mass. That analysis is by our own code. There is no spin–orbit coupling, dispersion term, vibrational entropy or narrowing of the gap by vibrations.", "lab_check": {"result": "This kind missed most of the marks that were set before it was compared with measurements. Only its levels passed. The figures are HSE06's, mostly for Si, Ge and GaN, and no gate oxide or silicon nitride was checked.", "levels": "Passed in HSE06 and DD-r²SCAN, and missed in the other two. 55 of 57 were found, and missed by 0.13 eV on average (10% of the gap), and by up to 0.67. DD-r²SCAN's missed by 0.13, HISS's by 0.18 and r²SCAN's by 0.28. Differences within a host missed by 0.14 eV, which is 90% of their mean size, though those over 0.2 eV had the right sign in 93% of pairs. The only three in oxides (Ga₂O₃ and ZnO) were all about 0.4 eV too shallow (34 to 71% of their depth). HSE06's gaps of GaN and AlN are 8% too narrow, and the other hybrids' 5 to 16% too wide. Oxides' gaps may be further off.", "relaxation_energies": "Missed. 20 were too large by 0.17 eV on average (53% of the measured mean), as an offset and not a factor, and the other hybrids' were larger still. In GaN about 0.07 eV of that comes from how the measured ones are defined. Changes within a host were good to 28%, and those over 0.1 eV had the right sign in 96% of pairs. Ten phonon energies were 37% too low, largely as they leave out the ions beyond the cell.", "light": "Missed. All 16 energies were too low, by 0.45 eV on average (17%; DD-r²SCAN's missed by 12% and HISS's by 11%) and by up to 1.3 in ZnO, though changes over 0.2 eV within a host all had the right sign. Ten widths in GaN were within 11% on average, but their order was unreliable.", "cross_sections": "Missed badly. 30 of 44 got a value. The 16 that release under three times their relaxation energy were off by a median factor of 10, and by up to 10⁵. The other 14 were off by a median factor of about 6,000, and by up to 10¹⁰ or more, nearly all too low, as were all 7 at attractive centres.", "barriers": "Missed. The cross-sections' own had a value for only 11, which missed by 0.02 eV on average, or as much as their size. Of the 16 classical barriers on the curves, 8 were under 0.1 eV, and the rest were 0.12 to 2.3 eV. So a high barrier or a small cross-section here doesn't show that the real capture is slow."}, "known_error": "A random sample, of 69 levels of 25 defects, was repeated in HSE06 in a cell about twice as large, at one k-point. In gaps over 2 eV the levels moved by 0.3% of the gap on average, the relaxation energies by 1.5% of their mean and the barriers by 5% of theirs. In narrower gaps those were 1.3%, 7% and 27%, the last mostly in a few cases. Cross-sections typically moved under twofold, but at worst by over 10⁵ (in Ge). By the later, fuller set of those repeats, about one in nine distances between the minima, and one in seven Huang–Rhys factors, moved by 10% or more. Searching 26 crossings in all coordinates changed their barriers by about 20% of their mean, and lowered 5 by over 0.1 eV. In a small cell, VASP's HSE06 repeated 172 sums of the two relaxation energies to 0.3% of their mean in the wider gaps, and to 0.5% in the narrower. In one more it ended in another electronic state, and was 55% higher. A barrier that rests on an extended curve is rough. Searching 61 defects again, with three times the random moves, found a lower state at 7 of their 183 stable charges (4%).", "definitions": "Q is the mass-weighted distance along the straight line from the higher charge's minimum (x = 0) to the lower's (x = 1). A charge's relaxation energy is its energy at the other's structure above its own minimum. Its phonon energy is from the cell's curvature along Q about that minimum, and its Huang–Rhys factor counts the phonons in its relaxation. A barrier on the curves is the least classical energy at which the two states meet, with the carrier at its band's edge. Tunnelling or a crossing off the line can make a real activation energy far lower, and a repulsive centre's field adds to it. Marcus's is (released − λ)²/4λ, for the mean relaxation energy λ, where the two are within twofold. A capture is inverted if it releases more than the final charge's relaxation energy. Light's energies are vertical ones, between the level and that band's edge. They're given where they lie in the gap and both charges keep the carrier on the defect, and don't show that it glows. A width is at half height, for a Gaussian. It takes one vibration along the line for all those in the cell, and so is narrower than they would give wherever soft and stiff ones both take part. A cross-section is for direct capture by many phonons alone, into one final structure, and is the coefficient over √(3kT/m), with the density-of-states mass. It leaves out capture through excited or hydrogen-like states, other vibrations, Auger capture and light, so a real one can be far larger. The carrier is taken to be in its band, though many oxides trap holes by themselves. A host's atom between the sites, with an empty site beside it, has sometimes just swung aside by about 1 Å, with its bonds whole. A small v is a vacancy.", "notes_with_values_in_HSE06_unless_they_name_another_method": ["Some of these results are doubtful; see the notes after them."], "band_gap_eV": {"HSE06": 5.59, "DD-r²SCAN": 6.65, "HISS": 6.62, "r²SCAN": 4.91}, "level_above_valence_band_eV": {"HSE06": 0.09, "DD-r²SCAN": 0.53, "HISS": 0.39, "r²SCAN": -0.16}, "distance_between_the_minima_u½Å": {"HSE06": 1.28, "DD-r²SCAN": 1.49, "HISS": 1.67, "r²SCAN": 0.92}, "longest_move_of_an_atom_Å": {"HSE06": 0.12, "DD-r²SCAN": 0.14, "HISS": 0.16, "r²SCAN": 0.08}, "part_of_each_relaxation_energy_from_ions_beyond_the_cell_eV": 0.2, "states": [{"charge": 1, "net_spin_μB": 1, "structure_in_HSE06": "One H lies between the sites, with 1 N at 1.01 Å. One Zn lies 0.71 Å from a 4-fold site of Al, with 1 H at 1.85 Å, 4 N at 1.89 to 2.35 Å and 2 Al at 2.63 Å. Those two atoms are 1.85 Å apart.", "relaxation_is_a_rough_one_from_an_extended_curve_in": "HSE06 and r²SCAN", "relaxation_energy_eV": {"HSE06": 0.47, "DD-r²SCAN": 0.56, "HISS": 0.67, "r²SCAN": 0.34}, "phonon_energy_meV": {"HSE06": 38, "DD-r²SCAN": 39, "HISS": 39, "r²SCAN": 36}, "Huang_Rhys_factor": {"HSE06": 8.9, "DD-r²SCAN": 11.0, "HISS": 14.0, "r²SCAN": 5.6}}, {"charge": 0, "net_spin_μB": 0, "structure_in_HSE06": "One H lies between the sites, with 1 N at 1.01 Å. One Zn lies 0.63 Å from a 4-fold site of Al, with 1 H at 1.80 Å and 4 N at 1.94 to 2.42 Å. Those two atoms are 1.80 Å apart.", "relaxation_energy_eV": {"HSE06": 0.59, "DD-r²SCAN": 0.76, "HISS": 0.89, "r²SCAN": 0.4}, "phonon_energy_meV": {"HSE06": 46, "DD-r²SCAN": 48, "HISS": 48, "r²SCAN": 44}, "Huang_Rhys_factor": {"HSE06": 10.0, "DD-r²SCAN": 13.0, "HISS": 16.0, "r²SCAN": 6.2}}], "electron_capture": {"reaction": "Zn_Al–H_i(+1) + e⁻ → Zn_Al–H_i(0)", "centre": "attractive", "energy_released_eV": {"HSE06": 5.5, "DD-r²SCAN": 6.12, "HISS": 6.22, "r²SCAN": 5.06}, "barrier_on_the_curves_eV": {"HSE06": "over 2.5", "DD-r²SCAN": "over 2.5", "HISS": "over 2.5", "r²SCAN": "over 2.5"}, "Marcus's_barrier_eV": {"HSE06": "over 2.5", "DD-r²SCAN": "over 2.5", "HISS": "over 2.5", "r²SCAN": "over 2.5"}, "emitted_light_eV": {"HSE06": 4.91, "DD-r²SCAN": 5.36, "HISS": 5.33, "r²SCAN": 4.67}, "its_width_at_0_K_eV": {"HSE06": 0.49, "DD-r²SCAN": 0.53, "HISS": 0.56, "r²SCAN": 0.43}, "doubts_on_the_cross_section": "In HSE06 the capture releases over three times its relaxation energy, where one vibration gives far too little, and other routes usually take over. The coupling along the line is very weak, as it is where symmetry forbids it, so other vibrations, or a band just past the edge, may carry the capture. An attractive centre often captures much faster through its hydrogen-like states.", "direct_multiphonon_cross_section_at_300_K_cm²": {"HSE06": "under 1e-24", "DD-r²SCAN": "under 1e-24", "HISS": "under 1e-24", "r²SCAN": "under 1e-24"}, "in_HSE06": {"coupling_eV_per_u½Å": 0.0016, "coupling_taken_at": "Zn_Al–H_i(+1)", "Sommerfeld_factor_at_300_K": 11.0}}, "hole_capture": {"reaction": "Zn_Al–H_i(0) + h⁺ → Zn_Al–H_i(+1)", "centre": "neutral", "energy_released_eV": {"HSE06": 0.09, "DD-r²SCAN": 0.53, "HISS": 0.39, "r²SCAN": -0.16}, "barrier_on_the_curves_eV": {"HSE06": 0.09, "DD-r²SCAN": 0.0, "HISS": 0.04}, "Marcus's_barrier_eV": {"HSE06": 0.09, "DD-r²SCAN": 0.01, "HISS": 0.05, "r²SCAN": 0.19}, "absorbed_light_that_frees_the_carrier_eV": {"HSE06": 0.68, "DD-r²SCAN": 1.29, "HISS": 1.28, "r²SCAN": 0.24}, "doubts_on_the_cross_section": "The coupling along the line is very weak, as it is where symmetry forbids it, so other vibrations, or a band just past the edge, may carry the capture.", "direct_multiphonon_cross_section_at_300_K_cm²": {"HSE06": 4.4e-18, "DD-r²SCAN": 1.3e-16, "HISS": 4.5e-17, "r²SCAN": 9.9e-21}, "its_range_among_the_hybrids_in_decades": 1.5, "in_HSE06": {"coupling_eV_per_u½Å": 0.0039, "coupling_taken_at": "Zn_Al–H_i(+1)", "Sommerfeld_factor_at_300_K": 1.0, "coefficient_at_300_K_cm³_per_s": 4.1e-11, "cross_section_cm²": {"150 K": 3.8e-18, "450 K": 5.4e-18}, "its_activation_energy_near_300_K_eV": 0.01}}, "agreement_between_methods": {"the_level_lies": {"in the gap's lower half": "HSE06, DD-r²SCAN and HISS", "outside the gap": "r²SCAN"}, "the_lower_barrier_on_the_curves_is": {"the hole's": "HSE06, DD-r²SCAN, HISS and r²SCAN"}, "the_electron's_capture_is": {"inverted": "HSE06, DD-r²SCAN, HISS and r²SCAN"}, "the_hole's_capture_is": {"not inverted": "HSE06, DD-r²SCAN, HISS and r²SCAN"}, "range_of_λ_among_the_hybrids_as_percent_of_its_mean": 38}, "atoms_in_HSE06": {"orbital_that_takes_the_carrier": "By Löwdin's projections at x = 0.5 and one k-point, which can make like atoms differ, it has 38% on N4 (mostly p), 12% on N3 (mostly p), 10% on N2 (mostly p), 5% on Zn1 (mostly d) and 5% on N6 (mostly p), and 7% on the half of the atoms that is furthest from the defect.", "bonds_and_near_distances_that_change_most_Å_from_+1_to_0": ["N4–Zn1 2.044 → 1.938", "N5–Zn1 2.347 → 2.418", "Al4–N4 1.941 → 1.881", "N4–Al5 1.904 → 1.849", "Al6–N4 1.902 → 1.849", "N2–Zn1 1.891 → 1.939"], "columns": "atom | place at x = 0, in Å from the defect's middle | move to x = 1, in Å | moments at x = 0 and 1, in μB | Bader charges likewise", "nearest_atoms": ["H1 | -0.06 -0.03 0.92 | 0.04 0.01 0.02 | 0.00 0.00 | 0.27 0.28", "Zn1 | 0.06 0.03 -0.92 | -0.08 -0.05 0.07 | 0.08 0.00 | 1.07 1.05", "N1 | -0.03 -0.03 1.93 | 0.01 0.00 0.02 | 0.00 0.00 | -1.98 -1.99", "N2 | -0.05 1.92 -0.90 | 0.03 0.00 0.01 | 0.08 0.00 | -2.19 -2.28", "N3 | 1.64 -1.02 -0.90 | 0.02 0.03 0.01 | 0.10 0.00 | -2.17 -2.28", "N4 | -1.71 -1.00 -0.90 | 0.01 0.01 0.01 | 0.44 0.00 | -1.91 -2.28", "Al1 | -1.63 -0.95 2.35 | 0.00 0.00 -0.02 | 0.00 0.00 | 2.48 2.48", "Al2 | -0.03 1.83 2.33 | 0.01 0.00 0.00 | 0.00 0.00 | 2.49 2.48", "N5 | -0.01 -0.01 -3.27 | -0.01 -0.01 -0.01 | 0.01 0.00 | -2.44 -2.45", "Al3 | 1.58 -0.95 2.33 | 0.01 0.00 0.00 | 0.00 0.00 | 2.48 2.48", "Al4 | -1.61 -0.94 -2.84 | -0.02 -0.01 0.07 | 0.02 0.00 | 2.48 2.48", "Al5 | -3.16 0.01 -0.20 | 0.03 -0.04 -0.03 | 0.01 0.00 | 2.48 2.48", "Al6 | -1.56 -2.76 -0.21 | -0.02 0.04 -0.03 | 0.01 0.00 | 2.48 2.48", "N6 | -4.68 -0.92 -0.81 | -0.02 0.00 0.00 | 0.04 0.00 | -2.45 -2.48"]}, "curves_in_HSE06": {"columns": "x | Q in u½Å | the cell's energy in eV above its own minimum, of Zn_Al–H_i(+1) | of Zn_Al–H_i(0). Brackets mark a point that the curve leaves out, as one charge's electrons are changing their state there or before it, and a dash one that wasn't obtained.", "points": ["-3.07 | -3.91 | 2.591 | 5.603", "-2.24 | -2.85 | 1.394 | 3.692", "-1.46 | -1.87 | 0.600 | 2.220", "-0.72 | -0.92 | 0.145 | 1.123", "0.00 | 0.00 | 0.000 | 0.394", "0.25 | 0.32 | 0.017 | 0.224", "0.50 | 0.64 | 0.067 | 0.101", "0.75 | 0.96 | 0.147 | 0.026", "1.00 | 1.28 | (0.253) | 0.000", "1.59 | 2.02 | (0.501) | 0.147", "2.18 | 2.78 | – | 0.612", "2.76 | 3.52 | – | 1.413", "3.35 | 4.28 | – | 2.616"]}, "host_crystal": {"primitive_cell_Å": ["3.1071 0.0000 0.0000", "-1.5536 2.6908 0.0000", "0.0000 0.0000 4.9789"], "supercell_matrix": [[-4, 0, 0], [1, -2, 2], [2, 5, 0]], "nearest_image_Å": 12.4, "means_over_directions_in_r²SCAN": {"optical_permittivity": 4.24, "static_permittivity": 8.23, "mean_longitudinal_optical_phonon_meV": 113}, "masses_of_one_band_and_valley_in_HSE06": {"electron": {"density_of_states": 0.3, "harmonic_mean": 0.3}, "hole": {"density_of_states": 1.6, "harmonic_mean": 0.64}}}, "notes_on_the_results": {"notes_with_values_in_HSE06_unless_they_name_another_method": ["In r²SCAN the level lies outside the gap, so one of the two charges would give up its carrier to a band."]}, "run_times": ["HSE06 relaxation and search for lower electronic states in our DFT code, 3 runs (161 atoms): 16 to 29 s each on one H100.", "HSE06 in our DFT code: both charges' relaxations, the points of both curves, and the searches for lower electronic states (161 atoms): 153 s on one H100.", "HSE06 relaxation of the perfect supercell, and band edges in the primitive cell, in our DFT code (160 atoms): 16 s on one H200.", "HSE06 electron–phonon couplings with the band edges in our DFT code (161 atoms): 90 s on one H100.", "DD-r²SCAN in our DFT code: both charges' relaxations, the points of both curves, and the searches for lower electronic states (161 atoms): 170 s on one H100.", "DD-r²SCAN relaxation of the perfect supercell, and band edges in the primitive cell, in our DFT code (160 atoms): 17 s on one H200.", "HISS in our DFT code: both charges' relaxations, the points of both curves, and the searches for lower electronic states (161 atoms): 168 s on one H100.", "HISS relaxation of the perfect supercell, and band edges in the primitive cell, in our DFT code (160 atoms): 34 s on one H200.", "r²SCAN in our DFT code: both charges' relaxations, the points of both curves, and the searches for lower electronic states (161 atoms): 444 s on 32 vCPUs (AMD EPYC 9755).", "r²SCAN relaxation of the perfect supercell, and band edges in the primitive cell, in our DFT code (160 atoms): 12 s on one H200."]}